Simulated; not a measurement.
{"material": "amorphous SiO₂/largely crystalline HfO₂ with an oxide layer of 75% Nd and 25% Mo", "family": "dipole layers between amorphous silica and largely crystalline hafnia", "design": {"dopant": "Nd", "codopant": "Mo", "share": 25}, "added_cations_1e14_per_cm2": {"Mo": 1.81, "Nd": 5.44}, "method": "Learned potentials made this structure. NEP89 quenched the two films, and PET-MAD relaxed them, and then, with every mass set to 25 u, melted the middle of the stack at 5000 K, held it at 3200 K for 4.5 ps, cooled it to 1400 K in 9 ps and then to 100 K, and relaxed it. r²SCAN in our DFT code at 500 eV (PAW, Γ point, dipole correction) then relaxed it for up to 12 steps, towards 0.12 eV/Å. Atoms tagged 0 stayed where the potentials put them, and those tagged 2 moved as one body. The undoped stacks' and crystalline oxides' values were calculated beforehand in our DFT code, with the same PAW files. A threshold shift is the vacuum step of a blank, which is the same stack with a layer of HfO₂, less this stack's. The learned potential is poor for open 4f shells, so it melted La in place of Nd, and only the DFT relaxation tells the two apart. There Nd is trivalent, with its 4f electrons held in the core, so their levels are left out of the gap.", "check_against_measurements": "This method missed its check: for six elements, differences between mean shifts were 0.32 V off, where 0.25 was allowed and predicting no change gives 0.44. That supports a large change's direction, and not its size. The other quantities are unchecked. No measured shift was compared for Mo. No measured shift was compared for Nd.", "limits": "There is no silicon channel, gate metal or fixed charge, and the layer was put at the interface by hand. The potentials have no explicit long-range electrostatics. PET-MAD's energies favour large dipoles more than r²SCAN's do, so it probably exaggerates differences between layers. The slab's free faces can set its gap. The melt's height is fixed by an assumed volume for each oxide, which the added thickness mostly repeats.", "note": "This is one small glass. Its step scatters from glass to glass by 0.6 to 1.2 V, depending on the layer, so only the mean of many is a prediction. A state's shares are as our DFT code divides it among the atoms, and another division would give other shares.", "caution": "Some of these results are doubtful; see the notes after them.", "zero_of_the_shifts": "The blank only adds HfO₂ to HfO₂, which should shift nothing, yet its vacuum step lies 0.26 ± 0.05 V from that of the stack with no layer, for an unknown cause. So the zero of these shifts is unsure by about that much, and those from the blank were mostly more negative than the measured ones.", "threshold_shift_of_all_cells_V": {"mean": -0.444, "standard_error": 0.076, "cells": 126, "mean_from_the_stack_with_no_layer": -0.181}, "r2SCAN": {"vacuum_step_hafnia_less_silica_eV": -2.618, "slab_gap_eV": 1.443, "highest_filled_state_shares": {"O": 0.95, "Si": 0.02, "Hf": 0.0, "Nd": 0.02, "Mo": 0.0}, "lowest_empty_state_shares": {"O": 0.37, "Si": 0.01, "Hf": 0.02, "Nd": 0.01, "Mo": 0.59}, "threshold_shift_V": 1.602, "largest_force_left_eV_per_angstrom": 0.49, "dopants": {"Mo": {"effective_coordination_number": 4.69, "oxygen_bond_angstrom": 1.838, "share_of_its_oxygens_on_Si": 0.4, "share_of_its_oxygens_on_Hf": 0.2}, "Nd": {"effective_coordination_number": 5.64, "oxygen_bond_angstrom": 2.393, "share_of_its_oxygens_on_Si": 0.52, "share_of_its_oxygens_on_Hf": 0.41}}, "Si_O_Si_bridges": 39, "oxygens_on_one_Si": 18, "O_O_bonds": 0}, "structure_from_the_learned_potentials": {"cell_angstrom": [10.5, 10.5, 30.0], "elements": "O Si O O O Si Si Si Si O O Si O O O O Si O O O O O O Si O Si O O O O O Si O O O O Si O O Si O O Si O Si Si O O O Si Si Si Si O Si Si O Si O O O Si Si O O O O O O O O O O Hf O O O Hf Hf Hf O O O Hf O O O O Hf Hf Hf Hf O Hf Hf O O O O O Hf Hf O O O Hf Hf Hf O O O O O O O Hf O O O O O O O Hf O O Hf Hf Hf O O Hf O O O O Hf O O O O O O Hf O Nd O O O Nd O O O O Nd Mo O Nd O O Mo O O Nd O Nd O", "tags": "10011101111111000001100011010111011110101011100001010001110100000111000122221112212121111111212211222121222122221112111221121212211122112211221211111111111111111111111", "positions_angstrom": [[1.279, 4.994, 15.309], [4.524, 10.298, 5.907], [1.972, 4.996, 6.453], [3.069, 10.247, 9.98], [0.505, 2.303, 14.866], [3.15, 2.763, 12.317], [3.104, 3.962, 7.023], [8.885, 5.714, 11.349], [7.37, 5.736, 13.735], [1.094, 8.49, 10.197], [7.711, 5.485, 17.24], [1.847, 9.735, 10.936], [5.147, 9.195, 12.455], [7.485, 2.666, 10.149], [4.598, 0.019, 7.545], [3.506, 0.895, 5.244], [0.924, 6.164, 6.918], [7.426, 4.479, 6.3], [9.435, 8.549, 8.617], [1.637, 3.381, 12.564], [7.511, 8.796, 11.35], [1.912, 10.171, 6.849], [0.801, 6.593, 8.487], [9.848, 1.529, 6.251], [9.635, 6.869, 10.534], [0.774, 3.51, 15.858], [3.828, 8.836, 5.683], [6.271, 0.582, 10.97], [4.62, 3.964, 6.356], [1.828, 5.01, 10.532], [4.467, 5.292, 10.792], [0.005, 7.624, 9.415], [3.237, 8.404, 8.202], [3.383, 1.344, 12.936], [8.5, 1.25, 12.234], [4.197, 3.854, 12.995], [4.733, 0.571, 17.101], [7.57, 10.186, 7.5], [0.946, 6.016, 12.759], [2.565, 8.672, 6.727], [0.734, 0.144, 11.568], [9.697, 3.078, 6.658], [7.737, 1.227, 10.814], [5.978, 5.829, 12.955], [4.565, 5.326, 12.423], [2.15, 1.126, 6.127], [9.974, 0.565, 7.564], [9.91, 5.659, 6.534], [6.497, 2.114, 6.887], [3.28, 4.426, 10.076], [7.138, 0.727, 6.317], [6.052, 9.449, 11.165], [8.919, 4.444, 7.006], [8.658, 4.427, 8.624], [4.135, 9.626, 8.83], [7.358, 4.119, 9.524], [5.363, 9.055, 9.698], [0.976, 4.66, 11.86], [6.092, 4.233, 8.502], [4.791, 10.186, 18.513], [2.488, 2.455, 7.023], [8.942, 10.105, 8.382], [6.124, 3.7, 6.959], [1.508, 7.546, 6.244], [8.492, 1.073, 5.472], [7.485, 5.217, 10.704], [8.692, 0.31, 9.82], [9.893, 4.438, 11.536], [3.309, 4.565, 8.488], [6.03, 0.002, 5.371], [0.724, 1.404, 5.394], [3.388, 2.92, 10.684], [3.578, 2.719, 22.938], [5.328, 3.836, 23.22], [0.081, 5.246, 22.738], [5.322, 5.207, 24.688], [10.142, 6.937, 19.674], [7.14, 0.157, 20.682], [6.897, 5.31, 20.584], [7.081, 1.253, 24.329], [7.079, 10.496, 22.747], [8.678, 1.353, 20.441], [1.827, 10.457, 24.701], [5.041, 2.825, 19.387], [7.076, 7.97, 22.93], [5.436, 9.261, 21.02], [0.478, 1.6, 19.33], [0.079, 9.43, 19.039], [1.515, 7.971, 19.202], [3.743, 10.345, 20.419], [0.148, 5.29, 20.645], [1.811, 3.002, 19.065], [3.566, 5.247, 22.738], [7.773, 9.9, 16.33], [8.832, 3.835, 23.222], [8.825, 5.209, 24.689], [3.214, 1.68, 19.744], [3.552, 4.316, 19.011], [8.834, 10.457, 24.699], [5.329, 10.458, 24.702], [5.326, 9.088, 23.229], [3.574, 5.478, 20.708], [3.575, 10.495, 22.745], [5.256, 5.407, 15.621], [0.081, 2.72, 22.94], [3.572, 6.498, 24.323], [1.829, 3.837, 23.226], [10.441, 0.194, 20.598], [0.08, 10.497, 22.741], [0.074, 7.971, 22.933], [5.332, 2.4, 24.749], [1.821, 7.65, 24.753], [3.372, 0.38, 16.321], [5.166, 6.606, 20.562], [5.556, 1.338, 20.611], [3.58, 1.25, 24.329], [6.787, 3.871, 19.189], [8.783, 4.512, 21.036], [7.412, 6.844, 14.986], [1.831, 2.399, 24.756], [5.326, 7.647, 24.751], [1.9, 6.57, 20.639], [8.991, 8.306, 17.079], [7.073, 6.5, 24.318], [1.9, 3.261, 17.055], [7.071, 5.246, 22.734], [5.516, 8.173, 19.061], [8.826, 9.088, 23.225], [0.08, 1.248, 24.329], [5.89, 0.102, 16.009], [5.001, 6.455, 17.932], [8.819, 8.299, 19.063], [7.082, 2.721, 22.935], [8.822, 7.65, 24.75], [7.342, 6.994, 19.53], [1.832, 3.993, 21.06], [1.824, 9.088, 23.226], [3.574, 7.97, 22.939], [1.818, 9.691, 20.991], [5.2, 4.102, 21.145], [1.825, 5.208, 24.7], [8.83, 2.4, 24.756], [8.849, 9.292, 21.066], [0.074, 6.502, 24.323], [2.876, 7.762, 14.956], [8.834, 2.845, 18.387], [3.455, 8.445, 19.405], [8.442, 1.17, 16.855], [7.247, 9.621, 18.944], [9.876, 6.373, 15.928], [3.426, 6.356, 12.923], [0.367, 7.943, 14.158], [5.143, 2.092, 17.578], [9.792, 3.913, 16.456], [9.319, 9.417, 12.44], [1.984, 7.453, 13.471], [0.212, 4.258, 18.992], [4.061, 10.153, 14.163], [1.493, 6.956, 17.533], [2.38, 8.872, 12.382], [6.364, 6.372, 16.595], [6.339, 8.209, 16.995], [8.46, 10.114, 14.552], [8.818, 2.161, 14.425], [7.87, 4.315, 14.242], [3.093, 5.496, 16.679], [8.539, 6.392, 12.783]]}, "structure_after_r2SCAN": {"cell_angstrom": [10.5, 10.5, 30.0], "elements": "O Si O O O Si Si Si Si O O Si O O O O Si O O O O O O Si O Si O O O O O Si O O O O Si O O Si O O Si O Si Si O O O Si Si Si Si O Si Si O Si O O O Si Si O O O O O O O O O O Hf O O O Hf Hf Hf O O O Hf O O O O Hf Hf Hf Hf O Hf Hf O O O O O Hf Hf O O O Hf Hf Hf O O O O O O O Hf O O O O O O O Hf O O Hf Hf Hf O O Hf O O O O Hf O O O O O O Hf O Nd O O O Nd O O O O Nd Mo O Nd O O Mo O O Nd O Nd O", "tags": "10011101111111000001100011010111011110101011100001010001110100000111000122221112212121111111212211222121222122221112111221121212211122112211221211111111111111111111111", "positions_angstrom": [[1.055, 5.647, 14.974], [4.524, 10.298, 5.907], [1.972, 4.996, 6.453], [3.031, 10.232, 9.958], [0.27, 2.933, 14.613], [3.206, 2.772, 12.28], [3.104, 3.962, 7.023], [8.803, 5.713, 11.361], [7.176, 5.874, 13.655], [1.03, 8.482, 10.196], [7.72, 6.088, 17.319], [1.839, 9.687, 10.922], [5.132, 9.262, 12.503], [7.472, 2.625, 10.023], [4.598, 0.019, 7.545], [3.506, 0.895, 5.244], [0.924, 6.164, 6.918], [7.426, 4.479, 6.3], [9.435, 8.549, 8.617], [1.757, 3.541, 12.551], [7.502, 8.844, 11.392], [1.912, 10.171, 6.849], [0.801, 6.593, 8.487], [9.848, 1.529, 6.251], [9.583, 6.776, 10.473], [0.561, 4.163, 15.548], [3.828, 8.836, 5.683], [6.255, 0.605, 10.96], [4.62, 3.964, 6.356], [1.49, 4.617, 10.242], [3.898, 5.449, 11.034], [-0.033, 7.593, 9.41], [3.237, 8.404, 8.202], [3.296, 1.315, 12.833], [8.503, 1.372, 12.148], [4.309, 3.78, 12.991], [4.498, 1.061, 16.808], [7.57, 10.186, 7.5], [1.149, 6.137, 12.286], [2.565, 8.672, 6.727], [0.778, 0.079, 11.659], [9.697, 3.078, 6.658], [7.716, 1.235, 10.751], [5.774, 6.03, 12.883], [4.339, 5.351, 12.608], [2.15, 1.126, 6.127], [9.974, 0.565, 7.564], [9.91, 5.659, 6.534], [6.497, 2.114, 6.887], [3.087, 4.398, 10.058], [7.138, 0.727, 6.317], [6.037, 9.475, 11.203], [8.919, 4.444, 7.006], [8.658, 4.427, 8.624], [4.135, 9.626, 8.83], [7.355, 4.107, 9.498], [5.339, 9.063, 9.739], [0.909, 4.606, 11.725], [6.092, 4.233, 8.502], [4.596, 10.726, 18.255], [2.488, 2.455, 7.023], [8.942, 10.105, 8.382], [6.124, 3.7, 6.959], [1.508, 7.546, 6.244], [8.492, 1.073, 5.472], [7.423, 5.156, 10.722], [8.706, 0.282, 9.837], [9.795, 4.448, 11.721], [3.309, 4.565, 8.488], [6.03, 0.002, 5.371], [0.724, 1.404, 5.394], [3.436, 2.932, 10.655], [3.355, 3.373, 22.652], [5.105, 4.489, 22.933], [-0.142, 5.9, 22.451], [5.098, 5.86, 24.402], [9.926, 7.497, 19.377], [6.912, 0.785, 20.375], [6.67, 5.872, 20.299], [6.858, 1.906, 24.042], [6.856, 11.15, 22.461], [8.453, 1.963, 20.072], [1.604, 11.11, 24.414], [4.8, 3.396, 19.053], [6.852, 8.624, 22.644], [5.228, 9.873, 20.754], [0.256, 2.192, 18.965], [-0.114, 10.005, 18.799], [1.319, 8.523, 18.897], [3.531, 10.949, 20.128], [-0.066, 5.866, 20.356], [1.586, 3.604, 18.72], [3.343, 5.9, 22.451], [7.56, 10.409, 16.19], [8.608, 4.488, 22.936], [8.602, 5.863, 24.403], [2.972, 2.265, 19.433], [3.337, 4.894, 18.69], [8.61, 11.111, 24.413], [5.105, 11.111, 24.416], [5.102, 9.741, 22.943], [3.349, 6.058, 20.395], [3.352, 11.149, 22.459], [5.314, 5.548, 15.735], [-0.143, 3.373, 22.654], [3.348, 7.151, 24.037], [1.606, 4.491, 22.94], [10.248, 0.827, 20.277], [-0.143, 11.151, 22.455], [-0.149, 8.625, 22.646], [5.109, 3.053, 24.462], [1.598, 8.304, 24.466], [3.133, 0.76, 16.089], [4.931, 7.184, 20.312], [5.311, 1.932, 20.314], [3.356, 1.904, 24.042], [6.576, 4.38, 18.93], [8.555, 5.113, 20.778], [7.321, 7.043, 14.869], [1.608, 3.053, 24.47], [5.103, 8.301, 24.464], [1.676, 7.157, 20.367], [8.822, 8.872, 16.925], [6.85, 7.154, 24.032], [1.721, 3.935, 16.721], [6.848, 5.899, 22.447], [5.292, 8.728, 18.788], [8.603, 9.741, 22.939], [-0.143, 1.902, 24.043], [5.659, 0.534, 15.75], [4.796, 6.994, 17.716], [8.607, 8.889, 18.893], [6.859, 3.374, 22.649], [8.598, 8.303, 24.463], [7.115, 7.644, 19.424], [1.619, 4.588, 20.772], [1.601, 9.741, 22.94], [3.351, 8.624, 22.652], [1.604, 10.34, 20.742], [4.964, 4.688, 20.853], [1.602, 5.861, 24.413], [8.606, 3.054, 24.469], [8.633, 9.943, 20.803], [-0.149, 7.155, 24.036], [2.681, 8.037, 14.897], [8.598, 3.477, 18.052], [3.231, 9.027, 19.164], [8.206, 1.745, 16.595], [7.049, 10.226, 18.646], [9.779, 6.954, 15.937], [3.342, 6.137, 13.608], [0.202, 8.054, 13.938], [4.88, 2.59, 17.278], [9.64, 4.586, 16.235], [9.272, 9.622, 12.457], [1.825, 7.437, 13.419], [-0.031, 4.815, 18.729], [3.874, 10.17, 14.107], [1.328, 7.399, 17.323], [2.427, 8.72, 12.292], [6.322, 6.768, 16.499], [6.186, 8.645, 16.729], [8.369, 10.448, 14.464], [8.646, 2.454, 14.206], [7.512, 4.416, 14.15], [3.029, 5.999, 16.267], [8.415, 6.443, 12.747]]}, "notes_on_the_results": {"known_limit": "Where our DFT code holds a lanthanide's 4f shell in the core, it uses pslibrary's PAW files with an added f projector. That projector was set by agreement with VASP, so a repeat in VASP isn't wholly independent. "}, "run_times": ["melt and quench of 2 cells with the learned potential PET-MAD, 64 runs (167 atoms): 3,159 to 6,174 s each on 4 vCPUs (AMD EPYC).", "r²SCAN relaxation in our DFT code, 128 runs (167 atoms): 173 to 892 s each on 16 vCPUs (AMD EPYC, Intel Xeon).", "HSE06 single point in our DFT code, 4 runs (167 atoms): 528 to 905 s each on 16 vCPUs (AMD EPYC)."]}